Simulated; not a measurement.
{"formula": "Nb3B4", "space_group": "Immm", "property": "phonon spectrum", "method": {"name": "harmonic phonons by finite displacements in r²SCAN", "program": "The DFT code for the forces and phonopy 4.13 for the interpolation, with our own scripts for the force constants and sums", "known_error": "In our tests on crystals that r²SCAN makes metals without moments, the entropy at 298 K was typically 2% from the measured one and at worst 13% too low (13 crystals), the highest optical frequency at Γ, without any longitudinal shift, typically 4% and at worst 14% (14), and the zone's boundary wasn't tested."}, "notes": ["The force constants are from frozen waves at 12 distinct wavevectors, on a superlattice that is at least 9 Å across.", "The electrons are smeared by 0.15 eV, which weakens any anomaly that comes from the Fermi surface.", "On a superlattice under 10 Å across the displacements may be off by 5% or more, since it has few of the long waves on which they rest.", "The sums over the modes are given whether or not the crystal survives to each temperature, and leave out anharmonicity, thermal expansion and the electrons' part.", "The k-points can move a metal's low modes far: in our tests a denser mesh raised one by half in one metal, and made a large imaginary one real in another.", "An instability that the Fermi surface causes between the calculated wavevectors could be missed, as could a weak one to a uniform strain.", "The Debye temperature is that of a Debye spectrum with the same mean frequency, and can lie far from the usual one, which rests on the sound waves.", "The dispersion's lines are in the reciprocal axes of the conventional cell, and run from Γ up to the wave that doubles the primitive cell. A point with * is interpolated, which is least sure for the lowest branches, and can make a real mode imaginary. On a superlattice under 10 Å across, a low mode with * can be off by half or more, as one was in our test of HfVGe.", "Wavevectors q are in the reciprocal axes of the conventional cell."], "structure": {"cell": {"a": 3.145, "b": 3.304, "c": 14.088}, "sites": [["Nb", "2a", 0, 0, 0], ["Nb", "4j", 0.5, 0, 0.185], ["B", "4i", 0, 0, 0.4359], ["B", "4j", 0.5, 0, 0.3675]], "relaxed_in": "r²SCAN", "starting_structure": "a calculated one from the Materials Project"}, "values": {"has_imaginary_modes": false, "highest_frequency_cm-1": 758, "optical_frequencies_at_gamma_cm-1": [197, 204, 206, 207, 267, 271, 451, 469, 493, 535, 540, 541, 546, 561, 654, 679, 693, 749], "frequencies_at_zone_boundary_cm-1": {"q = (0, 0, 1)": [118, 119, 123, 134, 184, 184, 219, 224, 274, 453, 469, 502, 525, 540, 543, 543, 567, 637, 674, 690, 758], "q = (1/2, 1/2, 0)": [193, 234, 241, 242, 243, 245, 259, 270, 271, 486, 520, 537, 576, 576, 585, 615, 617, 639, 680, 683, 740], "q = (0, 1/2, 1/2)": [199, 200, 212, 220, 222, 237, 242, 246, 255, 445, 447, 472, 490, 580, 585, 613, 617, 650, 683, 694, 732], "q = (1/2, 0, 1/2)": [203, 207, 214, 220, 223, 228, 261, 275, 285, 500, 504, 540, 544, 547, 548, 553, 662, 664, 664, 715, 743]}, "dispersion_cm-1": {"(ζ, 0, 0)": {"ζ = 0": [0, 0, 0, 197, 204, 206, 207, 267, 271, 451, 469, 493, 535, 540, 541, 546, 561, 654, 679, 693, 749], "ζ = 1/4*": [140, 150, 200, 218, 218, 221, 230, 261, 262, 471, 494, 536, 540, 543, 547, 557, 561, 628, 688, 711, 739], "ζ = 1/2": [205, 206, 210, 221, 222, 230, 259, 275, 286, 500, 503, 538, 544, 547, 547, 553, 661, 662, 667, 713, 742], "ζ = 3/4*": [159, 169, 175, 183, 235, 236, 241, 249, 268, 480, 500, 532, 540, 546, 546, 553, 559, 624, 690, 711, 740], "ζ = 1": [118, 119, 123, 134, 184, 184, 219, 224, 274, 453, 469, 502, 525, 540, 543, 543, 567, 637, 674, 690, 758]}, "(0, ζ, 0)": {"ζ = 0": [0, 0, 0, 197, 204, 206, 207, 267, 271, 451, 469, 493, 535, 540, 541, 546, 561, 654, 679, 693, 749], "ζ = 1/4*": [131, 133, 169, 208, 216, 218, 226, 261, 262, 449, 457, 487, 515, 558, 567, 577, 589, 654, 686, 686, 739], "ζ = 1/2": [197, 200, 212, 220, 223, 237, 239, 251, 253, 445, 447, 472, 490, 580, 585, 613, 617, 650, 682, 695, 731], "ζ = 3/4*": [147, 161, 162, 173, 221, 227, 230, 232, 264, 451, 461, 485, 515, 555, 568, 577, 587, 643, 684, 687, 746], "ζ = 1": [118, 119, 123, 134, 184, 184, 219, 224, 274, 453, 469, 502, 525, 540, 543, 543, 567, 637, 674, 690, 758]}, "(0, 0, ζ)": {"ζ = 0": [0, 0, 0, 197, 204, 206, 207, 267, 271, 451, 469, 493, 535, 540, 541, 546, 561, 654, 679, 693, 749], "ζ = 1/4*": [31, 34, 52, 188, 192, 210, 216, 257, 277, 452, 470, 495, 534, 538, 542, 547, 562, 653, 678, 693, 751], "ζ = 1/2": [62, 66, 101, 170, 174, 215, 222, 240, 279, 453, 472, 498, 529, 539, 544, 546, 563, 648, 676, 693, 755], "ζ = 3/4*": [92, 97, 145, 147, 153, 217, 218, 224, 276, 453, 471, 501, 526, 541, 542, 545, 565, 641, 675, 691, 758], "ζ = 1": [118, 119, 123, 134, 184, 184, 219, 224, 274, 453, 469, 502, 525, 540, 543, 543, 567, 637, 674, 690, 758]}}, "density_of_states": {"bin_width_cm-1": 40, "percent_of_modes": [0, 0, 1, 2, 6, 18, 15, 0, 0, 0, 0, 5, 7, 12, 11, 5, 4, 8, 5]}, "mean_frequency_cm-1": 432, "mean_frequency_by_element_cm-1": {"Nb": 231, "B": 583}, "debye_temperature_of_the_mean_frequency_K": 829, "widest_gap_cm-1": 159, "branch_groups": [{"branches": 9, "range_cm-1": [0, 286], "kinetic_energy_percent": {"Nb": 97}}, {"branches": 11, "range_cm-1": [445, 718], "kinetic_energy_percent": {"B": 98}}, {"branches": 1, "range_cm-1": [728, 758], "kinetic_energy_percent": {"B": 99}}], "zero_point_energy_meV_per_atom": 80.4, "vibrational_free_energy_meV_per_atom": {"50 K": 80, "100 K": 80, "200 K": 74, "298 K": 63, "600 K": -5, "1000 K": -150}, "vibrational_entropy_J_per_K_mol_atoms": {"50 K": 0.3, "100 K": 2.2, "200 K": 8.2, "298 K": 14.2, "600 K": 28.4, "1000 K": 40.3}, "isochoric_heat_capacity_J_per_K_mol_atoms": {"50 K": 1.0, "100 K": 5.2, "200 K": 12.6, "298 K": 17.3, "600 K": 22.5, "1000 K": 24.0}, "isochoric_specific_heat_at_298_K_J_per_g_K": 0.376, "mean_on_site_force_constant_N_per_m": {"Nb": 313, "B": 223}, "rms_displacement_along_one_axis_at_298_K_Å": {"Nb": 0.045, "B": 0.06}, "rms_displacement_along_one_axis_at_0_K_Å": {"Nb": 0.029, "B": 0.053}, "rms_displacement_by_axis_at_298_K_Å": {"Nb": {"a": 0.044, "b": 0.046, "c": 0.044}, "B": {"a": 0.059, "b": 0.061, "c": 0.061}}}, "ground_state": {"method": "r²SCAN", "program": "dft", "energy_above_hull_meV_per_atom": 0, "magnetic_order": "none"}, "notes_on_the_results": {"notes": ["The zone's boundary is listed only where a wave doubles the cell. The softest mode there has 88% of its kinetic energy on Nb and 12% on B, and moves the atoms mostly along b. Nb moves furthest."]}, "run_times": {"this_property": ["r²SCAN single point (7 atoms, 1,536 k-points): 15 s on 4 vCPUs (Intel Xeon).", "r²SCAN single point, 72 runs: from 8 s (7 atoms, 1,536 k-points) to 1.8 min (28 atoms, 384 k-points) on 16 vCPUs, summing to 60 min.", "phonopy, phonon spectrum and thermal properties from given force constants (7 atoms): 2 s on 4 vCPUs (AMD EPYC).", "phonopy, phonon density of states from given force constants (7 atoms): 1 s on 4 vCPUs (AMD EPYC).", "phonopy, phonon dispersion from given force constants (7 atoms): 1 s on 4 vCPUs (AMD EPYC).", "Together these used 16 vCPU-hours."]}}